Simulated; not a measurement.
{"material": "amorphous Zn₅₃Sn₃₈Ga₉ oxide", "family": "amorphous oxide semiconductors", "design": {"base": "Zn", "second": "Sn", "second_percent": 38, "third": "Ga", "third_percent": 9, "fourth": null, "fourth_percent": 0}, "nominal_atomic_percent": {"Ga": 3.71, "O": 58.76, "Sn": 15.67, "Zn": 21.86}, "method": "One cell of this glass, which learned potentials quenched from the melt and DFT then relaxed. One cell's values scatter about the glass's. Springs kept the hot anions from pairing. So fast a quench leaves more disorder than a real glass has, and the composition may really crystallise or unmix. VASP then calculated the cells in r²SCAN+rVV10 at one k-point, without spin. A cell counts as relaxed if no force is over 0.15 eV/Å. A learned potential proposes how the ions follow a strain or a field, and directions in which it slides are pinned. That can leave one cell's modulus a fifth too high. The moduli are Voigt's averages, an upper bound. Neighbours are counted within 1.32 times the cation's usual distance to its three nearest anions, and their means are over the cations. The mean bond length averages each kind of bond's median. The formation energy is from the elements' crystals and molecules, whose runs had their own cutoff and k-meshes, with no correction. The electrons' responses are plain r²SCAN's. The spectrum is of independent electrons on a finer mesh, with the empty bands raised by HSE06's shift. Tauc's line is fitted where α is 30,000 to 200,000 per cm, and no gap is given where it ends well below the cells' lowest transitions. The index is at 633 nm, from ε∞ in a finite field, with that spectrum's dispersion.", "check_against_measurements": {"summary": "Against measurements on dense films and bulk glasses of oxides and oxynitrides, this method's mean error, and its root-mean-square error in a change, were: density 1% low and 5% (45 cases); Young's modulus 18% low and 21% (29 cases); index 1% high and 3% (34 cases); dielectric constant κ 3% low and 37% (76 cases); Tauc gap 13% low and 23% (31 cases, and 1 with no value). Over amorphous materials of all sorts, they were 1% high and 2% for 50 bond lengths, and 1% high and 13% for 53 coordination numbers. No formation energy or thermal conductivity was compared.", "properties": {"density": {"bar": "met", "least_change_taken_as_resolved": "12%"}, "Young's modulus": {"bar": "missed, with an error in a change of 21% (23% among films), against a bar of 11% and 64% for predicting no change", "least_change_taken_as_resolved": "26%"}, "refractive index": {"bar": "missed, with an error in a change of 4.1% among films, against a bar of 3.5% and 19% for predicting no change", "least_change_taken_as_resolved": "7%"}, "dielectric constant κ": {"bar": "missed, with an error in a change of 37% (45% among films), against a bar of 15% and 90% for predicting no change", "least_change_taken_as_resolved": "57%"}, "mean bond length": {"bar": "missed, with an error in a change of 2.7% among films, against a bar of 2% and 22% for predicting no change", "least_change_taken_as_resolved": "4%"}, "mean coordination number": {"bar": "missed, with an error in a change of 13% (15% among films), against a bar of 10% and 69% for predicting no change", "least_change_taken_as_resolved": "17%"}}}, "atoms_in_the_cell": {"Ga": 2, "O": 57, "Sn": 16, "Zn": 22}, "density_g_per_cm3": 5.984, "youngs_modulus_gpa": 110.69, "mean_coordination": 4.95, "mean_bond_length_angstrom": 2.026, "formation_energy_ev_per_atom": -1.67, "bulk_modulus_gpa": 110.654, "shear_modulus_gpa": 41.51, "failures": [], "structure_from_the_learned_potential": {"cubic_cell_side_angstrom": 10.693, "positions_angstrom": {"Ga": [[2.311, 7.713, 5.243], [1.887, 1.903, 2.677]], "O": [[9.852, 4.46, 9.648], [2.418, 5.565, 5.318], [4.034, 7.749, 5.958], [2.338, 3.516, 7.228], [8.607, 2.265, 6.119], [1.633, 4.854, 9.843], [10.505, 3.559, 4.067], [1.454, 9.444, 5.139], [7.121, 7.808, 2.571], [5.794, 2.528, 4.661], [1.434, 7.61, 6.972], [3.917, 6.064, 8.569], [1.372, 10.386, 0.203], [1.491, 2.72, 1.098], [3.192, 0.618, 2.952], [4.46, 9.714, 0.514], [7.415, 10.104, 8.663], [6.414, 7.56, 8.383], [5.337, 4.866, 6.437], [4.36, 9.348, 8.439], [6.646, 5.015, 9.999], [8.746, 9.698, 3.443], [7.801, 4.729, 4.701], [1.652, 5.713, 1.522], [7.692, 4.64, 7.463], [6.918, 10.532, 1.296], [3.775, 0.687, 6.282], [3.72, 1.243, 9.426], [9.779, 5.453, 2.101], [1.095, 2.206, 9.17], [9.4, 3.089, 1.28], [4.756, 5.447, 3.362], [0.0, 4.648, 6.619], [3.988, 4.133, 0.189], [6.856, 4.426, 2.049], [1.117, 1.798, 5.698], [9.716, 10.51, 6.054], [9.249, 1.387, 8.66], [2.36, 7.9, 9.949], [6.674, 7.409, 5.431], [8.458, 1.917, 3.44], [10.177, 9.092, 9.031], [9.353, 0.024, 0.465], [0.369, 0.891, 3.189], [1.589, 10.5, 8.239], [5.45, 10.093, 3.757], [4.776, 6.881, 0.661], [2.652, 3.364, 3.663], [10.201, 7.282, 4.545], [2.145, 7.396, 3.415], [7.698, 8.067, 10.61], [9.055, 7.364, 7.153], [5.068, 2.224, 1.764], [10.286, 8.213, 1.472], [6.966, 2.365, 10.017], [6.802, 10.059, 5.989], [6.362, 1.737, 7.265]], "Sn": [[0.318, 6.876, 2.763], [0.227, 4.299, 0.741], [7.032, 8.951, 4.243], [5.917, 3.574, 0.462], [8.607, 3.94, 3.016], [8.093, 0.609, 7.171], [3.211, 6.003, 10.5], [6.859, 3.442, 6.065], [0.604, 3.959, 8.361], [8.303, 8.27, 8.727], [3.042, 10.042, 9.828], [5.026, 0.232, 1.987], [8.38, 9.073, 1.491], [0.035, 0.452, 9.564], [1.426, 3.797, 5.285], [9.975, 1.628, 4.789]], "Zn": [[2.289, 1.468, 7.382], [2.876, 5.524, 3.162], [9.552, 1.267, 1.915], [3.514, 5.006, 6.994], [5.624, 8.606, 6.921], [5.11, 6.272, 5.061], [4.908, 0.732, 7.993], [5.989, 5.625, 8.313], [8.032, 6.107, 6.082], [0.528, 9.391, 7.061], [2.796, 2.681, 10.334], [8.075, 3.828, 9.238], [5.437, 0.771, 5.257], [2.668, 0.159, 4.779], [10.635, 6.556, 6.369], [10.335, 9.307, 4.468], [7.603, 0.635, 10.284], [6.037, 6.265, 2.034], [0.63, 8.468, 10.581], [4.801, 3.45, 3.361], [5.646, 8.226, 10.248], [3.146, 7.76, 7.936]]}}, "structure_relaxed_by_dft": {"cubic_cell_side_angstrom": 10.679, "positions_angstrom": {"Ga": [[2.319, 7.714, 5.233], [1.878, 1.894, 2.666]], "O": [[9.825, 4.457, 9.637], [2.408, 5.565, 5.306], [4.045, 7.745, 5.941], [2.331, 3.512, 7.215], [8.606, 2.271, 6.111], [1.611, 4.882, 9.813], [10.493, 3.553, 4.055], [1.454, 9.438, 5.138], [7.11, 7.802, 2.566], [5.784, 2.521, 4.655], [1.447, 7.6, 6.971], [3.921, 6.062, 8.563], [1.371, 10.386, 0.216], [1.489, 2.733, 1.096], [3.188, 0.613, 2.95], [4.453, 9.687, 0.523], [7.412, 10.094, 8.649], [6.406, 7.551, 8.366], [5.327, 4.85, 6.429], [4.362, 9.343, 8.431], [6.637, 5.017, 9.992], [8.743, 9.695, 3.435], [7.798, 4.718, 4.693], [1.647, 5.703, 1.516], [7.689, 4.63, 7.454], [6.906, 10.518, 1.3], [3.773, 0.685, 6.288], [3.717, 1.233, 9.419], [9.761, 5.441, 2.104], [1.083, 2.209, 9.172], [9.39, 3.072, 1.274], [4.749, 5.432, 3.356], [10.671, 4.637, 6.606], [3.975, 4.132, 0.182], [6.848, 4.415, 2.047], [1.127, 1.789, 5.68], [9.709, 10.494, 6.049], [9.243, 1.4, 8.644], [2.357, 7.897, 9.941], [6.675, 7.398, 5.417], [8.437, 1.907, 3.438], [10.162, 9.084, 9.014], [9.335, 0.017, 0.456], [0.361, 0.873, 3.184], [1.589, 10.488, 8.235], [5.443, 10.069, 3.757], [4.759, 6.872, 0.671], [2.65, 3.36, 3.658], [10.185, 7.272, 4.543], [2.141, 7.391, 3.402], [7.695, 8.043, 10.596], [9.051, 7.357, 7.138], [5.053, 2.216, 1.753], [10.26, 8.189, 1.469], [6.938, 2.356, 9.996], [6.81, 10.05, 5.982], [6.362, 1.741, 7.258]], "Sn": [[0.314, 6.865, 2.761], [0.217, 4.294, 0.734], [7.035, 8.944, 4.24], [5.904, 3.575, 0.461], [8.591, 3.93, 3.006], [8.093, 0.614, 7.16], [3.196, 6.0, 10.488], [6.851, 3.437, 6.057], [0.594, 3.953, 8.351], [8.291, 8.258, 8.712], [3.036, 10.018, 9.826], [5.016, 0.224, 1.99], [8.366, 9.062, 1.485], [0.033, 0.451, 9.555], [1.425, 3.794, 5.276], [9.961, 1.619, 4.78]], "Zn": [[2.295, 1.469, 7.388], [2.874, 5.518, 3.149], [9.52, 1.248, 1.913], [3.507, 5.007, 6.989], [5.618, 8.601, 6.903], [5.115, 6.261, 5.048], [4.921, 0.727, 7.995], [5.981, 5.617, 8.299], [8.031, 6.098, 6.07], [0.531, 9.375, 7.054], [2.802, 2.667, 10.326], [8.059, 3.81, 9.221], [5.428, 0.763, 5.256], [2.635, 0.202, 4.792], [10.634, 6.549, 6.372], [10.333, 9.301, 4.453], [7.58, 0.633, 10.27], [6.035, 6.256, 2.027], [0.627, 8.459, 10.576], [4.777, 3.433, 3.358], [5.637, 8.2, 10.228], [3.156, 7.757, 7.925]]}}, "run_times": ["melt and quench on the learned potential PET-MAD-S 1.6, 2 runs (102 atoms): 6,760 to 7,100 s each on 4 vCPUs (Intel Xeon).", "r²SCAN+rVV10 relaxation in VASP, 6 runs (97 to 102 atoms): 739 to 1,470 s each on 16 vCPUs (AMD EPYC, Intel Xeon).", "r²SCAN response to a field in VASP, 4 runs (99 to 102 atoms): 1,426 to 2,705 s each on 16 vCPUs (AMD EPYC, Intel Xeon).", "r²SCAN+rVV10 force constants in VASP, 4 runs (99 to 102 atoms): 1,439 to 2,454 s each on 16 vCPUs (AMD EPYC, Intel Xeon).", "r²SCAN+rVV10 elastic constants in VASP, 6 runs (97 to 102 atoms): 2,434 to 3,921 s each on 16 vCPUs (AMD EPYC).", "HSE06 levels in VASP, 4 runs (99 to 102 atoms): 229 to 451 s each on 16 vCPUs (Intel Xeon).", "r²SCAN optical spectrum in VASP, 4 runs (99 to 102 atoms): 1,326 to 2,081 s each on 16 vCPUs (AMD EPYC, Intel Xeon).", "melt and quench on the learned potential PET-MAD-S 1.6 (with VASP's single points, to correct its pressure), 4 runs (97 to 102 atoms): 2,418 to 5,247 s each on 16 vCPUs (AMD EPYC, Intel Xeon)."]}